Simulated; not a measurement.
{"material": "amorphous Nd₂O₃ on 4H-SiC", "family": "amorphous insulators on GaN and silicon carbide", "design": {"channel": "4H-SiC", "host": "Nd", "guest": null, "share": 0.5, "nitrogen": 0}, "what": "one periodic stack of amorphous Nd₂O₃ and 4H-SiC(0001), with two interfaces", "formula": "Nd34C120H24O63Si120", "method": "Quenched from the melt with the learned potential PET-MAD, and partly relaxed in r²SCAN (our DFT code) with the channel's inner planes held. The barriers use this stack's line-up, HSE06 edges for the channel, and dielectric-dependent PBE0 edges for the vibrating glass. The channel is two mirrored halves, whose backs are capped with hydrogen and face each other across a gap.", "check_against_measurements": {"summary": "Barriers for holes were compared with 18 photoemission values from three groups, mostly of simple oxides on GaN. A change of insulator within one group's values was 0.63 eV off, against 1.03 eV for predicting no change, but among the metal oxides alone it was hardly better than predicting no change. Barriers for electrons failed the same check (1.6 eV off, no better than no change), and oxynitrides, the interface's own dipole and the other properties are unchecked.", "properties": {"barrier for holes": {"bar": "missed, with an error in a change of 0.63 eV, where 0.5 was allowed and predicting no change gives 1.03", "least_change_taken_as_resolved": "0.65 eV"}}, "failed": {"barrier for electrons": "an error in a change of 1.63 eV, against a bar of 0.50 and 1.60 for predicting no change"}}, "known_limit": "Against 12 measured cases on GaN and SiC, ten of this method's conduction edges were within about 0.8 eV, as often high as low. MgO's was about 3 eV too low, and that of an oxide of Al and Ti 1.5 eV too high. So a change in the barrier for electrons between insulators was no better than predicting none. Where our DFT code holds a lanthanide's 4f shell in the core, it uses pslibrary's PAW files with an added f projector. That projector was set by agreement with VASP, so a repeat in VASP isn't wholly independent.", "caveats": ["The learned potential treated Nd as La. DFT has Nd with its 4f shell in the core, so the edges leave out any 4f levels.", "By our own rule, a cell is partly crystallised if its cations' strongest Bragg peak is over half a perfect crystal's. Glassy ones have 0.15 to 0.4 of it, and some lie between.", "The hybrid's gaps of these glasses can miss those of real films by about 2 eV either way. Silica's is 9.9 eV against a measured 8.9 (Afanas'ev and Stesmans, 2000), and MgO's barriers on GaN are 2.3 eV for holes and 0.1 for electrons, against a measured 1.2 and 2.8 (Supardan and colleagues, 2019)."], "caution": "Some of these results are doubtful; see the notes after them.", "quench_ps": 13.8, "partly_crystallised": false, "strongest_bragg_peak_of_the_cations": 0.451, "barriers_ev": {"electrons": -0.417, "holes": 2.233}, "r2scan_gap_at_one_k_point_ev": 1.083, "largest_force_left_ev_angstrom": 0.286, "structure_from_learned_potential": {"lattice_angstrom": [[9.228, 5.328, 0.0], [-9.228, 5.328, 0.0], [0.0, 0.0, 46.527]], "sites_fractional": [["Si", 0.0053, 0.5021, 0.589], ["Si", 0.1681, 0.8344, 0.5901], ["Si", 0.9926, 0.0051, 0.5888], ["Si", 0.1609, 0.3297, 0.5884], ["Si", 0.3367, 0.6739, 0.5892], ["Si", 0.3186, 0.1595, 0.5879], ["Si", 0.4955, 0.499, 0.5912], ["Si", 0.6664, 0.8399, 0.5907], ["Si", 0.5005, 0.0099, 0.5903], ["Si", 0.6731, 0.3397, 0.5891], ["Si", 0.834, 0.6703, 0.5913], ["Si", 0.8316, 0.1741, 0.5874], ["C", 0.1689, 0.6701, 0.5757], ["C", 0.3313, 0.9999, 0.5755], ["C", 0.1598, 0.1661, 0.574], ["C", 0.3318, 0.5018, 0.5767], ["C", 0.5014, 0.8408, 0.5766], ["C", 0.4967, 0.3318, 0.5777], ["C", 0.6647, 0.6682, 0.5778], ["C", 0.8284, 0.0031, 0.575], ["C", 0.6644, 0.1714, 0.5749], ["C", 0.8378, 0.5064, 0.5762], ["C", 0.9999, 0.8372, 0.5773], ["C", 0.0002, 0.3363, 0.5743], ["Si", 0.1671, 0.6673, 0.535], ["Si", 0.333, 0.9995, 0.535], ["Si", 0.1651, 0.1663, 0.5342], ["Si", 0.3333, 0.5005, 0.5354], ["Si", 0.5005, 0.835, 0.5354], ["Si", 0.4995, 0.3331, 0.5357], ["Si", 0.6662, 0.6668, 0.5359], ["Si", 0.8322, 0.0001, 0.5348], ["Si", 0.6658, 0.1672, 0.5347], ["Si", 0.8342, 0.5014, 0.5353], ["Si", 1.0, 0.8338, 0.5357], ["Si", 0.0002, 0.3339, 0.5344], ["C", 0.1667, 0.5, 0.5215], ["C", 0.3333, 0.8333, 0.5215], ["C", 0.1667, 1.0, 0.5215], ["C", 0.3333, 0.3333, 0.5215], ["C", 0.5, 0.6667, 0.5215], ["C", 0.5, 0.1667, 0.5215], ["C", 0.6667, 0.5, 0.5215], ["C", 0.8333, 0.8333, 0.5215], ["C", 0.6667, 1.0, 0.5215], ["C", 0.8333, 0.3333, 0.5215], ["C", 0.0, 0.6667, 0.5215], ["C", 0.0, 0.1667, 0.5215], ["Si", 0.1667, 0.5, 0.4808], ["Si", 0.3333, 0.8333, 0.4808], ["Si", 0.1667, 1.0, 0.4808], ["Si", 0.3333, 0.3333, 0.4808], ["Si", 0.5, 0.6667, 0.4808], ["Si", 0.5, 0.1667, 0.4808], ["Si", 0.6667, 0.5, 0.4808], ["Si", 0.8333, 0.8333, 0.4808], ["Si", 0.6667, 1.0, 0.4808], ["Si", 0.8333, 0.3333, 0.4808], ["Si", 0.0, 0.6667, 0.4808], ["Si", 0.0, 0.1667, 0.4808], ["C", 0.1667, 0.6667, 0.4672], ["C", 0.3333, 0.0, 0.4672], ["C", 0.1667, 0.1667, 0.4672], ["C", 0.3333, 0.5, 0.4672], ["C", 0.5, 0.8333, 0.4672], ["C", 0.5, 0.3333, 0.4672], ["C", 0.6667, 0.6667, 0.4672], ["C", 0.8333, 0.0, 0.4672], ["C", 0.6667, 0.1667, 0.4672], ["C", 0.8333, 0.5, 0.4672], ["C", 0.0, 0.8333, 0.4672], ["C", 0.0, 0.3333, 0.4672], ["Si", 0.1667, 0.6667, 0.4266], ["Si", 0.3333, 0.0, 0.4266], ["Si", 0.1667, 0.1667, 0.4266], ["Si", 0.3333, 0.5, 0.4266], ["Si", 0.5, 0.8333, 0.4266], ["Si", 0.5, 0.3333, 0.4266], ["Si", 0.6667, 0.6667, 0.4266], ["Si", 0.8333, 0.0, 0.4266], ["Si", 0.6667, 0.1667, 0.4266], ["Si", 0.8333, 0.5, 0.4266], ["Si", 0.0, 0.8333, 0.4266], ["Si", 0.0, 0.3333, 0.4266], ["C", 1.0, 0.5, 0.4132], ["C", 0.1667, 0.8333, 0.4132], ["C", 0.0, 0.0, 0.4132], ["C", 0.1667, 0.3333, 0.4132], ["C", 0.3333, 0.6667, 0.4132], ["C", 0.3333, 0.1667, 0.4132], ["C", 0.5, 0.5, 0.4132], ["C", 0.6667, 0.8333, 0.4132], ["C", 0.5, 1.0, 0.4132], ["C", 0.6667, 0.3333, 0.4132], ["C", 0.8333, 0.6667, 0.4132], ["C", 0.8333, 0.1667, 0.4132], ["Si", 1.0, 0.5, 0.3725], ["Si", 0.1667, 0.8333, 0.3725], ["Si", 0.0, 0.0, 0.3725], ["Si", 0.1667, 0.3333, 0.3725], ["Si", 0.3333, 0.6667, 0.3725], ["Si", 0.3333, 0.1667, 0.3725], ["Si", 0.5, 0.5, 0.3725], ["Si", 0.6667, 0.8333, 0.3725], ["Si", 0.5, 1.0, 0.3725], ["Si", 0.6667, 0.3333, 0.3725], ["Si", 0.8333, 0.6667, 0.3725], ["Si", 0.8333, 0.1667, 0.3725], ["C", 0.1667, 0.6667, 0.359], ["C", 0.3333, 0.0, 0.359], ["C", 0.1667, 0.1667, 0.359], ["C", 0.3333, 0.5, 0.359], ["C", 0.5, 0.8333, 0.359], ["C", 0.5, 0.3333, 0.359], ["C", 0.6667, 0.6667, 0.359], ["C", 0.8333, 0.0, 0.359], ["C", 0.6667, 0.1667, 0.359], ["C", 0.8333, 0.5, 0.359], ["C", 0.0, 0.8333, 0.359], ["C", 0.0, 0.3333, 0.359], ["H", 0.1667, 0.6667, 0.336], ["H", 0.3333, 0.0, 0.336], ["H", 0.1667, 0.1667, 0.336], ["H", 0.3333, 0.5, 0.336], ["H", 0.5, 0.8333, 0.336], ["H", 0.5, 0.3333, 0.336], ["H", 0.6667, 0.6667, 0.336], ["H", 0.8333, 0.0, 0.336], ["H", 0.6667, 0.1667, 0.336], ["H", 0.8333, 0.5, 0.336], ["H", 0.0, 0.8333, 0.336], ["H", 0.0, 0.3333, 0.336], ["Si", 0.9986, 0.5015, 0.9987], ["Si", 0.1672, 0.8332, 0.0004], ["Si", 0.999, 0.0011, 0.9981], ["Si", 0.1682, 0.3323, 0.9994], ["Si", 0.3329, 0.6663, 0.999], ["Si", 0.3323, 0.1635, 0.9996], ["Si", 0.4992, 0.4967, 0.9986], ["Si", 0.6663, 0.8377, 0.9989], ["Si", 0.504, 0.0074, 0.0007], ["Si", 0.6654, 0.3333, 0.0049], ["Si", 0.828, 0.6651, 0.9998], ["Si", 0.8349, 0.1753, 0.0008], ["C", 0.166, 0.6656, 0.0132], ["C", 0.3337, 0.9999, 0.014], ["C", 0.166, 0.1652, 0.0131], ["C", 0.3346, 0.5002, 0.0127], ["C", 0.499, 0.8353, 0.0129], ["C", 0.497, 0.3321, 0.0141], ["C", 0.6632, 0.6674, 0.0129], ["C", 0.8338, 0.004, 0.0127], ["C", 0.6681, 0.1688, 0.0156], ["C", 0.8341, 0.5021, 0.014], ["C", 0.9978, 0.8331, 0.0127], ["C", 0.0037, 0.3381, 0.0134], ["Si", 0.1666, 0.6661, 0.0538], ["Si", 0.3332, 0.9999, 0.0542], ["Si", 0.1662, 0.166, 0.0537], ["Si", 0.3337, 0.5002, 0.0536], ["Si", 0.4996, 0.8333, 0.0537], ["Si", 0.4994, 0.3332, 0.0545], ["Si", 0.6657, 0.6669, 0.0536], ["Si", 0.8337, 0.0006, 0.0535], ["Si", 0.6668, 0.1668, 0.0553], ["Si", 0.8337, 0.5004, 0.0545], ["Si", 0.9995, 0.8336, 0.0536], ["Si", 0.0012, 0.3345, 0.0539], ["C", 0.1667, 0.5, 0.0675], ["C", 0.3333, 0.8333, 0.0675], ["C", 0.1667, 1.0, 0.0675], ["C", 0.3333, 0.3333, 0.0675], ["C", 0.5, 0.6667, 0.0675], ["C", 0.5, 0.1667, 0.0675], ["C", 0.6667, 0.5, 0.0675], ["C", 0.8333, 0.8333, 0.0675], ["C", 0.6667, 1.0, 0.0675], ["C", 0.8333, 0.3333, 0.0675], ["C", 0.0, 0.6667, 0.0675], ["C", 0.0, 0.1667, 0.0675], ["Si", 0.1667, 0.5, 0.1082], ["Si", 0.3333, 0.8333, 0.1082], ["Si", 0.1667, 1.0, 0.1082], ["Si", 0.3333, 0.3333, 0.1082], ["Si", 0.5, 0.6667, 0.1082], ["Si", 0.5, 0.1667, 0.1082], ["Si", 0.6667, 0.5, 0.1082], ["Si", 0.8333, 0.8333, 0.1082], ["Si", 0.6667, 1.0, 0.1082], ["Si", 0.8333, 0.3333, 0.1082], ["Si", 0.0, 0.6667, 0.1082], ["Si", 0.0, 0.1667, 0.1082], ["C", 0.1667, 0.6667, 0.1218], ["C", 0.3333, 0.0, 0.1218], ["C", 0.1667, 0.1667, 0.1218], ["C", 0.3333, 0.5, 0.1218], ["C", 0.5, 0.8333, 0.1218], ["C", 0.5, 0.3333, 0.1218], ["C", 0.6667, 0.6667, 0.1218], ["C", 0.8333, 0.0, 0.1218], ["C", 0.6667, 0.1667, 0.1218], ["C", 0.8333, 0.5, 0.1218], ["C", 0.0, 0.8333, 0.1218], ["C", 0.0, 0.3333, 0.1218], ["Si", 0.1667, 0.6667, 0.1624], ["Si", 0.3333, 0.0, 0.1624], ["Si", 0.1667, 0.1667, 0.1624], ["Si", 0.3333, 0.5, 0.1624], ["Si", 0.5, 0.8333, 0.1624], ["Si", 0.5, 0.3333, 0.1624], ["Si", 0.6667, 0.6667, 0.1624], ["Si", 0.8333, 0.0, 0.1624], ["Si", 0.6667, 0.1667, 0.1624], ["Si", 0.8333, 0.5, 0.1624], ["Si", 0.0, 0.8333, 0.1624], ["Si", 0.0, 0.3333, 0.1624], ["C", 1.0, 0.5, 0.1758], ["C", 0.1667, 0.8333, 0.1758], ["C", 0.0, 0.0, 0.1758], ["C", 0.1667, 0.3333, 0.1758], ["C", 0.3333, 0.6667, 0.1758], ["C", 0.3333, 0.1667, 0.1758], ["C", 0.5, 0.5, 0.1758], ["C", 0.6667, 0.8333, 0.1758], ["C", 0.5, 1.0, 0.1758], ["C", 0.6667, 0.3333, 0.1758], ["C", 0.8333, 0.6667, 0.1758], ["C", 0.8333, 0.1667, 0.1758], ["Si", 1.0, 0.5, 0.2165], ["Si", 0.1667, 0.8333, 0.2165], ["Si", 0.0, 0.0, 0.2165], ["Si", 0.1667, 0.3333, 0.2165], ["Si", 0.3333, 0.6667, 0.2165], ["Si", 0.3333, 0.1667, 0.2165], ["Si", 0.5, 0.5, 0.2165], ["Si", 0.6667, 0.8333, 0.2165], ["Si", 0.5, 1.0, 0.2165], ["Si", 0.6667, 0.3333, 0.2165], ["Si", 0.8333, 0.6667, 0.2165], ["Si", 0.8333, 0.1667, 0.2165], ["C", 0.1667, 0.6667, 0.23], ["C", 0.3333, 0.0, 0.23], ["C", 0.1667, 0.1667, 0.23], ["C", 0.3333, 0.5, 0.23], ["C", 0.5, 0.8333, 0.23], ["C", 0.5, 0.3333, 0.23], ["C", 0.6667, 0.6667, 0.23], ["C", 0.8333, 0.0, 0.23], ["C", 0.6667, 0.1667, 0.23], ["C", 0.8333, 0.5, 0.23], ["C", 0.0, 0.8333, 0.23], ["C", 0.0, 0.3333, 0.23], ["H", 0.1667, 0.6667, 0.253], ["H", 0.3333, 0.0, 0.253], ["H", 0.1667, 0.1667, 0.253], ["H", 0.3333, 0.5, 0.253], ["H", 0.5, 0.8333, 0.253], ["H", 0.5, 0.3333, 0.253], ["H", 0.6667, 0.6667, 0.253], ["H", 0.8333, 0.0, 0.253], ["H", 0.6667, 0.1667, 0.253], ["H", 0.8333, 0.5, 0.253], ["H", 0.0, 0.8333, 0.253], ["H", 0.0, 0.3333, 0.253], ["Nd", 0.202, 0.3871, 0.7889], ["O", 0.1725, 0.8325, 0.9656], ["Nd", 0.8371, 0.0694, 0.9305], ["O", 0.7641, 0.2322, 0.9027], ["O", 0.0234, 0.5029, 0.624], ["O", 0.0279, 0.0939, 0.6927], ["Nd", 0.0864, 0.9539, 0.7997], ["O", 0.6271, 0.6696, 0.8536], ["O", 0.7565, 0.0786, 0.8489], ["O", 0.1503, 0.5534, 0.882], ["O", 0.0546, 0.8848, 0.7457], ["O", 0.9872, 0.3348, 0.8131], ["O", 0.5115, 0.2732, 0.9051], ["O", 0.8817, 0.4987, 0.8506], ["O", 0.5298, 0.8482, 0.9002], ["Nd", 0.6484, 0.6767, 0.6591], ["O", 0.5202, 0.2509, 0.7389], ["O", 0.2407, 0.2116, 0.8062], ["O", 0.2261, 0.5951, 0.7536], ["O", 0.4863, 0.4895, 0.6272], ["Nd", 0.5212, 0.4574, 0.7229], ["O", 0.4993, 0.4784, 0.9637], ["O", 0.8285, 0.1921, 0.6217], ["O", 0.9942, 0.9983, 0.9629], ["O", 0.2809, 0.3108, 0.7426], ["Nd", 0.3976, 0.6506, 0.8662], ["O", 0.0329, 0.9029, 0.8491], ["Nd", 0.9892, 0.8041, 0.9326], ["O", 0.3413, 0.873, 0.7184], ["O", 0.5539, 0.2271, 0.8413], ["Nd", 0.0925, 0.3064, 0.7171], ["O", 0.7698, 0.5664, 0.9087], ["Nd", 0.6202, 0.6835, 0.7976], ["O", 0.6397, 0.4451, 0.682], ["O", 0.812, 0.6487, 0.9651], ["O", 0.9873, 0.502, 0.9636], ["Nd", 0.7835, 0.0917, 0.7961], ["Nd", 0.7103, 0.3632, 0.9371], ["Nd", 0.0781, 0.9402, 0.6554], ["O", 0.8964, 0.2998, 0.6887], ["O", 0.6624, 0.4927, 0.8062], ["Nd", 0.8261, 0.8996, 0.86], ["O", 0.9725, 0.0113, 0.6239], ["O", 0.1982, 0.8655, 0.9045], ["O", 0.6698, 0.8493, 0.6263], ["O", 0.7056, 0.2458, 0.7814], ["O", 0.9174, 0.1719, 0.7492], ["O", 0.3599, 0.8416, 0.8458], ["Nd", 0.8602, 0.8923, 0.7246], ["O", 0.1319, 0.6353, 0.6806], ["O", 0.6912, 0.3532, 0.6244], ["Nd", 0.5473, 0.0661, 0.8722], ["O", 0.1762, 0.8319, 0.6257], ["O", 0.6406, 0.6793, 0.7456], ["Nd", 0.4799, 0.2588, 0.6489], ["O", 0.0867, 0.7249, 0.8064], ["Nd", 0.3718, 0.8701, 0.9354], ["Nd", 0.8792, 0.5108, 0.6588], ["O", 0.3796, 0.5039, 0.9083], ["Nd", 0.3567, 0.8621, 0.6603], ["Nd", 0.0873, 0.6821, 0.7274], ["Nd", 0.3043, 0.2653, 0.9266], ["Nd", 0.6086, 0.6655, 0.9294], ["Nd", 0.8811, 0.4879, 0.798], ["O", 0.3151, 0.0503, 0.6781], ["Nd", 0.4814, 0.241, 0.7954], ["O", 0.3294, 0.664, 0.9636], ["O", 0.3458, 0.6862, 0.625], ["Nd", 0.949, 0.3237, 0.8651], ["O", 0.666, 0.8452, 0.9639], ["O", 0.8855, 0.763, 0.6871], ["O", 0.565, 0.874, 0.7754], ["O", 0.05, 0.2463, 0.9057], ["O", 0.1499, 0.3136, 0.6232], ["O", 0.3205, 0.0034, 0.7801], ["Nd", 0.2196, 0.4908, 0.6527], ["O", 0.5223, 0.0337, 0.9663], ["Nd", 0.4683, 0.758, 0.728], ["Nd", 0.1048, 0.7376, 0.8605], ["O", 0.4048, 0.5555, 0.6923], ["Nd", 0.6538, 0.4588, 0.8639], ["Nd", 0.291, 0.0622, 0.7291], ["Nd", 0.8309, 0.0779, 0.6583], ["O", 0.8377, 0.6736, 0.6271], ["O", 0.8792, 0.4886, 0.7444], ["O", 0.8364, 0.901, 0.8051], ["O", 0.8297, 0.2012, 0.9667], ["O", 0.1728, 0.3297, 0.9644], ["O", 0.4981, 0.0273, 0.6258], ["Nd", 0.3316, 0.7974, 0.7953], ["O", 0.2824, 0.1365, 0.6223], ["O", 0.3714, 0.5927, 0.8137], ["Nd", 0.1442, 0.4746, 0.9309], ["O", 0.834, 0.8689, 0.909], ["Nd", 0.7392, 0.2595, 0.7308], ["O", 0.3394, 0.1632, 0.965], ["O", 0.6644, 0.884, 0.6934]]}, "structure_after_r2scan": {"lattice_angstrom": [[9.228, 5.328, 0.0], [-9.228, 5.328, 0.0], [0.0, 0.0, 46.527]], "sites_fractional": [["Si", 0.0049, 0.4991, 0.5892], ["Si", 0.1683, 0.8313, 0.5899], ["Si", 0.9931, 0.002, 0.5889], ["Si", 0.1611, 0.3279, 0.5889], ["Si", 0.3362, 0.67, 0.5895], ["Si", 0.319, 0.1575, 0.5882], ["Si", 0.4955, 0.4948, 0.5911], ["Si", 0.6662, 0.8362, 0.5908], ["Si", 0.501, 0.0075, 0.5904], ["Si", 0.6748, 0.3376, 0.5889], ["Si", 0.8333, 0.6668, 0.5906], ["Si", 0.8315, 0.1705, 0.5881], ["C", 0.1689, 0.6672, 0.5758], ["C", 0.3314, 0.9979, 0.5756], ["C", 0.1603, 0.1644, 0.5743], ["C", 0.3321, 0.4995, 0.5768], ["C", 0.5011, 0.8379, 0.577], ["C", 0.4973, 0.329, 0.5774], ["C", 0.6642, 0.6654, 0.5776], ["C", 0.8287, 0.0001, 0.5753], ["C", 0.6652, 0.1687, 0.575], ["C", 0.8384, 0.5042, 0.5758], ["C", 0.0002, 0.8348, 0.5773], ["C", 0.9997, 0.3333, 0.5747], ["Si", 0.1672, 0.6668, 0.5351], ["Si", 0.3331, 0.9992, 0.5351], ["Si", 0.165, 0.1661, 0.5345], ["Si", 0.3332, 0.5, 0.5356], ["Si", 0.5004, 0.8346, 0.5356], ["Si", 0.4995, 0.3323, 0.5357], ["Si", 0.666, 0.6664, 0.5359], ["Si", 0.8323, 0.9998, 0.535], ["Si", 0.6659, 0.1667, 0.5349], ["Si", 0.8346, 0.5009, 0.5352], ["Si", 0.0002, 0.8335, 0.5357], ["Si", 0.0, 0.3334, 0.5347], ["C", 0.1667, 0.5, 0.5215], ["C", 0.3333, 0.8333, 0.5215], ["C", 0.1667, 1.0, 0.5215], ["C", 0.3333, 0.3333, 0.5215], ["C", 0.5, 0.6667, 0.5215], ["C", 0.5, 0.1667, 0.5215], ["C", 0.6667, 0.5, 0.5215], ["C", 0.8333, 0.8333, 0.5215], ["C", 0.6667, 1.0, 0.5215], ["C", 0.8333, 0.3333, 0.5215], ["C", 0.0, 0.6667, 0.5215], ["C", 0.0, 0.1667, 0.5215], ["Si", 0.1667, 0.5, 0.4808], ["Si", 0.3333, 0.8333, 0.4808], ["Si", 0.1667, 1.0, 0.4808], ["Si", 0.3333, 0.3333, 0.4808], ["Si", 0.5, 0.6667, 0.4808], ["Si", 0.5, 0.1667, 0.4808], ["Si", 0.6667, 0.5, 0.4808], ["Si", 0.8333, 0.8333, 0.4808], ["Si", 0.6667, 1.0, 0.4808], ["Si", 0.8333, 0.3333, 0.4808], ["Si", 0.0, 0.6667, 0.4808], ["Si", 0.0, 0.1667, 0.4808], ["C", 0.1667, 0.6667, 0.4672], ["C", 0.3333, 0.0, 0.4672], ["C", 0.1667, 0.1667, 0.4672], ["C", 0.3333, 0.5, 0.4672], ["C", 0.5, 0.8333, 0.4672], ["C", 0.5, 0.3333, 0.4672], ["C", 0.6667, 0.6667, 0.4672], ["C", 0.8333, 0.0, 0.4672], ["C", 0.6667, 0.1667, 0.4672], ["C", 0.8333, 0.5, 0.4672], ["C", 0.0, 0.8333, 0.4672], ["C", 0.0, 0.3333, 0.4672], ["Si", 0.1667, 0.6667, 0.4266], ["Si", 0.3333, 0.0, 0.4266], ["Si", 0.1667, 0.1667, 0.4266], ["Si", 0.3333, 0.5, 0.4266], ["Si", 0.5, 0.8333, 0.4266], ["Si", 0.5, 0.3333, 0.4266], ["Si", 0.6667, 0.6667, 0.4266], ["Si", 0.8333, 0.0, 0.4266], ["Si", 0.6667, 0.1667, 0.4266], ["Si", 0.8333, 0.5, 0.4266], ["Si", 0.0, 0.8333, 0.4266], ["Si", 0.0, 0.3333, 0.4266], ["C", 1.0, 0.5, 0.4132], ["C", 0.1667, 0.8333, 0.4132], ["C", 0.0, 0.0, 0.4132], ["C", 0.1667, 0.3333, 0.4132], ["C", 0.3333, 0.6667, 0.4132], ["C", 0.3333, 0.1667, 0.4132], ["C", 0.5, 0.5, 0.4132], ["C", 0.6667, 0.8333, 0.4132], ["C", 0.5, 1.0, 0.4132], ["C", 0.6667, 0.3333, 0.4132], ["C", 0.8333, 0.6667, 0.4132], ["C", 0.8333, 0.1667, 0.4132], ["Si", 1.0, 0.5, 0.3725], ["Si", 0.1667, 0.8333, 0.3725], ["Si", 0.0, 0.0, 0.3725], ["Si", 0.1667, 0.3333, 0.3725], ["Si", 0.3333, 0.6667, 0.3725], ["Si", 0.3333, 0.1667, 0.3725], ["Si", 0.5, 0.5, 0.3725], ["Si", 0.6667, 0.8333, 0.3725], ["Si", 0.5, 1.0, 0.3725], ["Si", 0.6667, 0.3333, 0.3725], ["Si", 0.8333, 0.6667, 0.3725], ["Si", 0.8333, 0.1667, 0.3725], ["C", 0.1667, 0.6667, 0.359], ["C", 0.3333, 0.0, 0.359], ["C", 0.1667, 0.1667, 0.359], ["C", 0.3333, 0.5, 0.359], ["C", 0.5, 0.8333, 0.359], ["C", 0.5, 0.3333, 0.359], ["C", 0.6667, 0.6667, 0.359], ["C", 0.8333, 0.0, 0.359], ["C", 0.6667, 0.1667, 0.359], ["C", 0.8333, 0.5, 0.359], ["C", 0.0, 0.8333, 0.359], ["C", 0.0, 0.3333, 0.359], ["H", 0.1667, 0.6667, 0.336], ["H", 0.3333, 0.0, 0.336], ["H", 0.1667, 0.1667, 0.336], ["H", 0.3333, 0.5, 0.336], ["H", 0.5, 0.8333, 0.336], ["H", 0.5, 0.3333, 0.336], ["H", 0.6667, 0.6667, 0.336], ["H", 0.8333, 0.0, 0.336], ["H", 0.6667, 0.1667, 0.336], ["H", 0.8333, 0.5, 0.336], ["H", 0.0, 0.8333, 0.336], ["H", 0.0, 0.3333, 0.336], ["Si", 0.0018, 0.5005, 0.9972], ["Si", 0.1703, 0.8338, 0.9996], ["Si", 0.0015, 0.9984, 0.998], ["Si", 0.1677, 0.3319, 0.9984], ["Si", 0.3327, 0.6648, 0.9989], ["Si", 0.3314, 0.1621, 0.9996], ["Si", 0.4996, 0.4986, 0.9987], ["Si", 0.6665, 0.838, 0.9983], ["Si", 0.502, 0.0077, 0.9998], ["Si", 0.6651, 0.3331, 0.0091], ["Si", 0.8278, 0.6659, 0.9986], ["Si", 0.8352, 0.1733, 0.9991], ["C", 0.1661, 0.6647, 0.0127], ["C", 0.3338, 0.0, 0.0141], ["C", 0.1661, 0.1655, 0.0127], ["C", 0.334, 0.4991, 0.0125], ["C", 0.4991, 0.8357, 0.0122], ["C", 0.4977, 0.3326, 0.0138], ["C", 0.6644, 0.6683, 0.0125], ["C", 0.8348, 0.0033, 0.0119], ["C", 0.6689, 0.1682, 0.0148], ["C", 0.8345, 0.5013, 0.0124], ["C", 0.999, 0.8308, 0.0122], ["C", 0.0026, 0.3363, 0.0124], ["Si", 0.1667, 0.6657, 0.0534], ["Si", 0.3326, 0.9992, 0.0541], ["Si", 0.1658, 0.1658, 0.0534], ["Si", 0.3334, 0.5002, 0.0534], ["Si", 0.4992, 0.8332, 0.0533], ["Si", 0.4986, 0.333, 0.055], ["Si", 0.666, 0.6677, 0.0534], ["Si", 0.8342, 0.0008, 0.0531], ["Si", 0.6669, 0.1659, 0.0554], ["Si", 0.8347, 0.5009, 0.0546], ["Si", 0.9996, 0.8333, 0.0533], ["Si", 0.0014, 0.3341, 0.0533], ["C", 0.1667, 0.5, 0.0675], ["C", 0.3333, 0.8333, 0.0675], ["C", 0.1667, 1.0, 0.0675], ["C", 0.3333, 0.3333, 0.0675], ["C", 0.5, 0.6667, 0.0675], ["C", 0.5, 0.1667, 0.0675], ["C", 0.6667, 0.5, 0.0675], ["C", 0.8333, 0.8333, 0.0675], ["C", 0.6667, 1.0, 0.0675], ["C", 0.8333, 0.3333, 0.0675], ["C", 0.0, 0.6667, 0.0675], ["C", 0.0, 0.1667, 0.0675], ["Si", 0.1667, 0.5, 0.1082], ["Si", 0.3333, 0.8333, 0.1082], ["Si", 0.1667, 1.0, 0.1082], ["Si", 0.3333, 0.3333, 0.1082], ["Si", 0.5, 0.6667, 0.1082], ["Si", 0.5, 0.1667, 0.1082], ["Si", 0.6667, 0.5, 0.1082], ["Si", 0.8333, 0.8333, 0.1082], ["Si", 0.6667, 1.0, 0.1082], ["Si", 0.8333, 0.3333, 0.1082], ["Si", 0.0, 0.6667, 0.1082], ["Si", 0.0, 0.1667, 0.1082], ["C", 0.1667, 0.6667, 0.1218], ["C", 0.3333, 0.0, 0.1218], ["C", 0.1667, 0.1667, 0.1218], ["C", 0.3333, 0.5, 0.1218], ["C", 0.5, 0.8333, 0.1218], ["C", 0.5, 0.3333, 0.1218], ["C", 0.6667, 0.6667, 0.1218], ["C", 0.8333, 0.0, 0.1218], ["C", 0.6667, 0.1667, 0.1218], ["C", 0.8333, 0.5, 0.1218], ["C", 0.0, 0.8333, 0.1218], ["C", 0.0, 0.3333, 0.1218], ["Si", 0.1667, 0.6667, 0.1624], ["Si", 0.3333, 0.0, 0.1624], ["Si", 0.1667, 0.1667, 0.1624], ["Si", 0.3333, 0.5, 0.1624], ["Si", 0.5, 0.8333, 0.1624], ["Si", 0.5, 0.3333, 0.1624], ["Si", 0.6667, 0.6667, 0.1624], ["Si", 0.8333, 0.0, 0.1624], ["Si", 0.6667, 0.1667, 0.1624], ["Si", 0.8333, 0.5, 0.1624], ["Si", 0.0, 0.8333, 0.1624], ["Si", 0.0, 0.3333, 0.1624], ["C", 1.0, 0.5, 0.1758], ["C", 0.1667, 0.8333, 0.1758], ["C", 0.0, 0.0, 0.1758], ["C", 0.1667, 0.3333, 0.1758], ["C", 0.3333, 0.6667, 0.1758], ["C", 0.3333, 0.1667, 0.1758], ["C", 0.5, 0.5, 0.1758], ["C", 0.6667, 0.8333, 0.1758], ["C", 0.5, 1.0, 0.1758], ["C", 0.6667, 0.3333, 0.1758], ["C", 0.8333, 0.6667, 0.1758], ["C", 0.8333, 0.1667, 0.1758], ["Si", 1.0, 0.5, 0.2165], ["Si", 0.1667, 0.8333, 0.2165], ["Si", 0.0, 0.0, 0.2165], ["Si", 0.1667, 0.3333, 0.2165], ["Si", 0.3333, 0.6667, 0.2165], ["Si", 0.3333, 0.1667, 0.2165], ["Si", 0.5, 0.5, 0.2165], ["Si", 0.6667, 0.8333, 0.2165], ["Si", 0.5, 1.0, 0.2165], ["Si", 0.6667, 0.3333, 0.2165], ["Si", 0.8333, 0.6667, 0.2165], ["Si", 0.8333, 0.1667, 0.2165], ["C", 0.1667, 0.6667, 0.23], ["C", 0.3333, 0.0, 0.23], ["C", 0.1667, 0.1667, 0.23], ["C", 0.3333, 0.5, 0.23], ["C", 0.5, 0.8333, 0.23], ["C", 0.5, 0.3333, 0.23], ["C", 0.6667, 0.6667, 0.23], ["C", 0.8333, 0.0, 0.23], ["C", 0.6667, 0.1667, 0.23], ["C", 0.8333, 0.5, 0.23], ["C", 0.0, 0.8333, 0.23], ["C", 0.0, 0.3333, 0.23], ["H", 0.1667, 0.6667, 0.253], ["H", 0.3333, 0.0, 0.253], ["H", 0.1667, 0.1667, 0.253], ["H", 0.3333, 0.5, 0.253], ["H", 0.5, 0.8333, 0.253], ["H", 0.5, 0.3333, 0.253], ["H", 0.6667, 0.6667, 0.253], ["H", 0.8333, 0.0, 0.253], ["H", 0.6667, 0.1667, 0.253], ["H", 0.8333, 0.5, 0.253], ["H", 0.0, 0.8333, 0.253], ["H", 0.0, 0.3333, 0.253], ["Nd", 0.2312, 0.359, 0.7877], ["O", 0.1848, 0.8354, 0.9649], ["Nd", 0.887, 0.0701, 0.9321], ["O", 0.7815, 0.2146, 0.8991], ["O", 0.0239, 0.5011, 0.6243], ["O", 0.0208, 0.0582, 0.6903], ["Nd", 0.1131, 0.9165, 0.7983], ["O", 0.6524, 0.6404, 0.8538], ["O", 0.7902, 0.0423, 0.8469], ["O", 0.1743, 0.5168, 0.8762], ["O", 0.0799, 0.8597, 0.7438], ["O", 0.0152, 0.2999, 0.8107], ["O", 0.5462, 0.3166, 0.9078], ["O", 0.907, 0.4648, 0.8489], ["O", 0.5407, 0.8321, 0.9002], ["Nd", 0.6467, 0.6621, 0.658], ["O", 0.5417, 0.2395, 0.7397], ["O", 0.2652, 0.1751, 0.8009], ["O", 0.2704, 0.5962, 0.7543], ["O", 0.4883, 0.4802, 0.6268], ["Nd", 0.5182, 0.4313, 0.7211], ["O", 0.4998, 0.483, 0.9638], ["O", 0.8261, 0.1813, 0.6224], ["O", 0.0005, 0.9892, 0.9628], ["O", 0.2847, 0.2891, 0.7403], ["Nd", 0.4224, 0.6299, 0.8656], ["O", 0.0611, 0.8707, 0.8475], ["Nd", 0.9998, 0.7748, 0.9318], ["O", 0.3685, 0.8591, 0.7142], ["O", 0.566, 0.1994, 0.8442], ["Nd", 0.0795, 0.2535, 0.7159], ["O", 0.8373, 0.5556, 0.906], ["Nd", 0.6459, 0.6534, 0.7962], ["O", 0.6387, 0.4379, 0.6801], ["O", 0.8105, 0.648, 0.9637], ["O", 0.9926, 0.5005, 0.9617], ["Nd", 0.8105, 0.055, 0.7937], ["Nd", 0.7434, 0.3479, 0.9342], ["Nd", 0.094, 0.9459, 0.6545], ["O", 0.8961, 0.2656, 0.6902], ["O", 0.6846, 0.4599, 0.804], ["Nd", 0.8548, 0.8637, 0.8584], ["O", 0.9741, 0.0049, 0.6243], ["O", 0.1936, 0.7877, 0.9057], ["O", 0.669, 0.8414, 0.6266], ["O", 0.7238, 0.2079, 0.7828], ["O", 0.91, 0.1168, 0.7473], ["O", 0.3857, 0.811, 0.8453], ["Nd", 0.8744, 0.8536, 0.7216], ["O", 0.1291, 0.6244, 0.6808], ["O", 0.6965, 0.3528, 0.624], ["Nd", 0.591, 0.0288, 0.8682], ["O", 0.1763, 0.8264, 0.6258], ["O", 0.653, 0.6462, 0.7442], ["Nd", 0.4882, 0.2522, 0.6475], ["O", 0.1086, 0.6891, 0.8045], ["Nd", 0.3887, 0.8588, 0.9362], ["Nd", 0.8827, 0.5227, 0.6579], ["O", 0.3956, 0.521, 0.911], ["Nd", 0.3555, 0.8558, 0.6593], ["Nd", 0.1199, 0.6622, 0.7289], ["Nd", 0.337, 0.2915, 0.929], ["Nd", 0.6263, 0.6724, 0.9308], ["Nd", 0.9019, 0.4512, 0.798], ["O", 0.3268, 0.0505, 0.6789], ["Nd", 0.507, 0.207, 0.7972], ["O", 0.3299, 0.6595, 0.9632], ["O", 0.345, 0.6791, 0.6256], ["Nd", 0.9755, 0.2969, 0.8633], ["O", 0.6661, 0.8454, 0.963], ["O", 0.8985, 0.7414, 0.6831], ["O", 0.5915, 0.8451, 0.7762], ["O", 0.081, 0.2449, 0.9059], ["O", 0.1533, 0.3139, 0.6238], ["O", 0.3506, 0.9688, 0.7793], ["Nd", 0.2152, 0.4893, 0.6533], ["O", 0.5215, 0.0397, 0.9656], ["Nd", 0.4952, 0.7442, 0.7272], ["Nd", 0.1239, 0.6987, 0.8593], ["O", 0.4169, 0.5508, 0.6912], ["Nd", 0.6856, 0.4349, 0.8647], ["Nd", 0.3202, 0.039, 0.7299], ["Nd", 0.8307, 0.0556, 0.6571], ["O", 0.8345, 0.6662, 0.6263], ["O", 0.9225, 0.4583, 0.7462], ["O", 0.864, 0.865, 0.8034], ["O", 0.8259, 0.1914, 0.9645], ["O", 0.1699, 0.3303, 0.9631], ["O", 0.498, 0.0251, 0.6262], ["Nd", 0.3569, 0.7631, 0.7952], ["O", 0.2849, 0.1348, 0.6227], ["O", 0.4011, 0.5602, 0.8124], ["Nd", 0.1635, 0.4824, 0.9283], ["O", 0.8539, 0.8591, 0.9083], ["Nd", 0.7573, 0.239, 0.733], ["O", 0.3406, 0.1639, 0.9653], ["O", 0.6835, 0.8568, 0.6926]]}, "definitions": "The barrier for holes is the channel's valence edge less the insulator's, and that for electrons is the insulator's conduction edge less the channel's. By our own rule, the glass's valence edge passes over one filled level for every 20 anions, which in oxides usually puts it 0.2 to 0.7 eV under the highest, and with nitrogen can put it further. Its conduction edge passes over up to as many empty levels that are spread over fewer than ten atoms.", "notes_on_the_results": {"caveats": ["Half or more of this design's stacks partly crystallised, so its mean barriers aren't those of a wholly amorphous insulator."]}, "run_times": ["r²SCAN and HSE06 on the channel's crystal in our DFT code (8 atoms): 8 s on 16 vCPUs (Intel Xeon).", "melt, quench and vibrations of the glass with PET-MAD, 6 runs (95 atoms): 1,860 to 2,078 s each on 4 vCPUs (AMD EPYC).", "r²SCAN relaxation of the glass in our DFT code, 6 runs (95 atoms): 143 to 691 s each on 16 vCPUs (AMD EPYC, Intel Xeon).", "levels of the glass in our DFT code, once with HSE06 and twice with dielectric-dependent PBE0, 6 runs (95 atoms): 255 to 420 s each on 16 vCPUs (AMD EPYC, Intel Xeon).", "melt and quench of the insulator on the channel with PET-MAD, 10 runs (265 atoms): 585 to 1,486 s each on 16 vCPUs (AMD EPYC).", "r²SCAN relaxation of the stack in our DFT code, 10 runs (361 atoms): 249 to 399 s each on 16 vCPUs (AMD EPYC, Intel Xeon)."]}